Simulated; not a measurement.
{"formula": "CsBi3S5", "space_group": "Pnma", "property": "band gap", "method": {"name": "HSE06, without phonons or spin–orbit coupling, but for the values that name the coupling", "program": "dft", "known_error": "In our tests on 56 compounds of Tl, Pb or Bi, HSE06 without spin–orbit coupling missed the measured gap by 0.5 eV on average, and was usually too wide."}, "notes": ["HSE06's band edges were sought on its k-mesh, at points where the ground state's bands lie at or near their edges, and where its own levels pointed to a narrower gap. So a place that symmetry doesn't fix is usually taken from those bands, and is only rough.", "The change that spin–orbit coupling makes to the gap is from HSE06 made self-consistent with it.", "HSE06's band edges weren't searched for again with the coupling, so its gap with that may really be narrower.", "In our tests on 16 gaps under 4 eV, HSE06 with the coupling was 0.2 eV narrower than measured on average, and it can be 1 eV narrower in an ionic crystal.", "Coordinates of k are in the reciprocal axes of the conventional cell."], "caution": "The crystal's structure or ground state is in some doubt; see the notes after the results.", "values": {"band_gap_eV": 1.99, "gap_type": "indirect", "valence_top_at": "near k = (0, 0.32, 0)", "conduction_bottom_at": "Γ", "least_direct_gap_eV": 2.05, "least_direct_gap_at": "Γ", "band_gap_with_spin_orbit_eV": 1.58, "least_direct_gap_with_spin_orbit_eV": 1.65}, "structure": {"cell": {"a": 12.115, "b": 4.069, "c": 21.077}, "sites": [["Cs", "4c", 0.0036, 0.25, 0.1093], ["Bi", "4c", 0.1291, 0.25, 0.6462], ["Bi", "4c", 0.1463, 0.25, 0.307], ["Bi", "4c", 0.3326, 0.25, 0.9742], ["S", "4c", 0.0114, 0.25, 0.418], ["S", "4c", 0.225, 0.25, 0.8664], ["S", "4c", 0.2487, 0.25, 0.1909], ["S", "4c", 0.2857, 0.25, 0.5266], ["S", "4c", 0.4884, 0.25, 0.7573]], "relaxed_in": "r²SCAN+rVV10", "starting_structure": "a measured one from the Crystallography Open Database"}, "ground_state": {"method": "r²SCAN+rVV10", "program": "dft", "energy_above_hull_meV_per_atom": 0, "band_gap_eV": 1.71, "band_gap_with_spin_orbit_eV": 1.33, "magnetic_order": "none"}, "notes_on_the_results": {"notes": ["The remaining notes are on the crystal's structure and ground state.", "The ground state's band edges weren't searched for again with spin–orbit coupling, so its gap with that may be too wide."]}, "run_times": {"this_property": ["HSE06 single point with band energies, 2 runs (36 atoms, 6 k-points): 55 s (bands at 3 k-points) and 61 s (bands at 9 k-points) on 32 vCPUs (Intel Xeon).", "HSE06+SOC single point with band energies (36 atoms, 6 k-points, bands at 3 k-points): 8.1 min on 32 vCPUs (Intel Xeon).", "Together these used 5.3 vCPU-hours."]}}